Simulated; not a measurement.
{"formula": "RbPuOsO6", "space_group": "Imma", "property": "relaxed structure and formation energy", "method": {"name": "r²SCAN", "program": "dft", "known_error": "On compounds of Pa to Cm in our tests, with or without rVV10, it missed over 50 measured formation enthalpies by 0.07 to 0.08 eV per atom and 147 volumes by 2.2% on average."}, "notes": ["A learned potential took the relaxation's first steps, and DFT finished it. No distortion of lower symmetry was looked for, except any that an order of spins or orbitals brings, so the crystal may be unstable against one.", "The values with spin–orbit coupling rest on a further run, with no atom moved and the spins started along c. All the others leave it out. With Pa to Cm we haven't tested the coupling's effect on the formation energy against measurement, and it can differ much between functionals and between programs.", "The hull is built from a list of measured and predicted phases of these elements, in the same method. Most of those were relaxed by a learned potential and then loosely by DFT, which in a few left the potential's cell as it was.", "In our tests the cohesive energies of 22 transition metals missed by 0.4 eV per atom on average, and a compound carries its elements' errors in proportion.", "In our tests the cohesive energies of Th to Cm missed by up to 1 eV per atom.", "The density takes Pu's mass number as 244.", "The states at the Fermi level are averaged over about 0.1 eV.", "A label such as O1 counts that element's sites, in the structure's order.", "Our list of phases has no other structure of this formula, so none was compared.", "A partly filled 5f shell has several states in r²SCAN, and a calculation can end in one that is up to 0.1 eV per atom above the lowest, with another gap and another ranking of the magnetic orders.", "The moments on plutonium are the spins alone, without the orbital moment, which opposes the spin and is usually as large or larger. The real moments on plutonium, and their order, may be quite different, or they may vanish.", "Plutonium has no stable isotope, so this crystal is radioactive.", "r²SCAN puts the filled 5f levels of plutonium too high and the empty ones too low, which can close a gap, and then makes its magnetic order unreliable.", "Without a U, r²SCAN can turn an insulating oxide or halide with moments into a metal.", "The magnetic orders were compared without spin–orbit coupling, which is strong on Os, and can change which is lowest.", "r²SCAN can give a metal moments that are too large, or that the real one lacks, and can choose the wrong order."], "values": {"formation_energy_eV_per_atom": -2.014, "energy_above_hull_meV_per_atom": 110, "cohesive_energy_eV_per_atom": 5.25, "band_gap_eV": 0.0, "states_at_fermi_level_per_eV_per_atom": 0.3, "unenhanced_sommerfeld_coefficient_mJ_per_K2_per_mol_of_atoms": 0.72, "density_g_per_cm3": 6.91, "volume_Å3_per_atom": 16.44, "magnetic_order": "ferromagnetic", "kind_of_order_is_decided_in_this_method": true, "net_moment_μB_per_formula_unit": 3.34, "formation_energy_with_spin_orbit_eV_per_atom": -2.06, "band_gap_with_spin_orbit_eV": 0.0, "states_at_fermi_level_with_spin_orbit_per_eV_per_atom": 0.2, "dimensions_of_bonding": 3, "is_polar": false, "nearest_neighbours_Å": {"Os–O": 1.86, "Pu–O": 2.1, "Rb–O": 3.25}, "neighbours": {"Rb": "12 O at 3.25 to 3.67 Å [2 more O at 4.06 Å]", "Pu": "6 O (2 at 2.10 and 4 at 2.15 Å) [PuO₆ octahedron, angles 83 to 97°]", "Os": "6 O (2 at 1.86 and 4 at 1.90 Å) [OsO₆ octahedron]", "O1": "2 Os at 1.86 Å (159° apart) and 1 Rb at 3.29 Å", "O2": "2 Pu at 2.10 Å (132° apart) and 3 Rb (1 at 3.40 and 2 at 3.67 Å)", "O3": "1 Os at 1.90 Å, 1 Pu at 2.15 Å and 2 Rb at 3.25 and 3.37 Å"}, "shortest_distances_of_other_pairs_Å": {"Os–Os": 3.67, "Pu–Os": 3.73, "Pu–Pu": 3.85}, "lowest_mixture_of_other_formulas": [{"formula": "RbOsO4", "space_group": "I4_1/a", "share_of_atoms": 0.667, "formation_energy_eV_per_atom": -1.397, "structure_is_by_analogy": true}, {"formula": "PuO2", "space_group": "Fm-3m", "share_of_atoms": 0.333, "formation_energy_eV_per_atom": -3.581, "structure_is_from": "the Materials Project"}], "energy_above_that_mixture_meV_per_atom": 110}, "structure": {"cell": {"a": 7.331, "b": 7.695, "c": 10.491}, "sites": [["Rb", "4e", 0, 0.25, 0.5955], ["Pu", "4a", 0, 0, 0], ["Os", "4c", 0.25, 0.25, 0.25], ["O", "4e", 0, 0.25, 0.2821], ["O", "4e", 0, 0.25, 0.9193], ["O", "16j", 0.2196, 0.0753, 0.1243]], "relaxed_in": "r²SCAN", "before_relaxation": {"source": "a calculated one from the Alexandria database", "space_group": "Imma", "cell": {"a": 7.346, "b": 7.745, "c": 10.652}, "sites": [["Rb", "4e", 0, 0.25, 0.613], ["Pu", "4a", 0, 0, 0], ["Os", "4c", 0.25, 0.25, 0.25], ["O", "4e", 0, 0.25, 0.2879], ["O", "4e", 0, 0.25, 0.922], ["O", "16j", 0.2109, 0.0723, 0.1246]]}}, "notes_on_the_results": {"notes": ["Through its 6 O, Pu shares corners with 2 Pu (Pu–O–Pu 132°) and 4 Os. Through its 6 O, Os shares corners with 4 Pu and 2 Os (Os–O–Os 159°). That count leaves out Rb.", "The formation energy is relative to bcc Rb, distorted δ-Pu (not its usual form, antiferromagnetic in r²SCAN, unlike the real metal), hcp Os and O₂ molecules.", "In its magnetic order, a distortion strains the crystal by up to 0.4% and shifts atoms by up to 0.05 Å, which is averaged out in the structure that is given. Before that averaging, Pu has 6 O (2 at 2.10, 2 at 2.13 and 2 at 2.17 Å)."]}, "run_times": {"relaxation_and_ground_state": ["The learned potential PET-OMat, first guess at the structure, which DFT may not use (18 atoms): 16 s on 4 vCPUs (AMD EPYC).", "r²SCAN single point, 2 runs (18 atoms): 54 s (5×5×5 k-mesh, light settings) and 69 s (45 k-points, spin-polarised) on 4 vCPUs (Intel Xeon).", "r²SCAN single point, 26 runs (spin-polarised): from 13 s (18 atoms, 5×5×5 k-mesh, light settings) to 24 min (18 atoms, 7×7×7 k-mesh) on 16 vCPUs, summing to 83 min.", "r²SCAN relaxation, 5 runs (18 atoms): from 32 s (5×5×5 k-mesh, 8 steps) to 8.7 min (5×5×5 k-mesh, spin-polarised, 8 steps) on 16 vCPUs, summing to 24 min.", "r²SCAN single point with band energies, 2 runs (18 atoms, 300 k-points, spin-polarised): 84 s (bands at 46 k-points) and 4.5 min (bands at 239 k-points) on 16 vCPUs.", "r²SCAN single point with density of states (18 atoms, 4×4×4 k-mesh, 8×8×8 k-mesh for the density of states, spin-polarised): 2.4 min on 16 vCPUs (Intel Xeon).", "r²SCAN+SOC single point with density of states (18 atoms, 4×4×4 k-mesh, 8×8×8 k-mesh for the density of states): 4.1 min on 16 vCPUs (AMD EPYC).", "Together these used 32 vCPU-hours."]}}